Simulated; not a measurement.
{"material": "rock-salt MgO with 2 B for Mg and 1 Mg vacancy in 16 formula units, in the lowest arrangement found, stress-free", "wanted": "its permittivity, soft modes and gap, as a capacitor's dielectric", "series": ["rock-salt MgO with 2 M for Mg and 1 Mg vacancy in 16 formula units, in the lowest arrangement found, stress-free: M changes", "rock-salt MgO with n times 2 B for Mg and 1 Mg vacancy, in the lowest arrangement found, stress-free: the share changes", "rock-salt MgO with 2 B for Mg in 16 formula units, made neutral, in the lowest arrangement found, stress-free: what makes it neutral changes"], "method": "Plane-wave PAW DFT in VASP 6.6.1 (a patched build, r10), at 0 K and without spin, in a neutral periodic cell, Mg₁₃B₂O₁₆. It has a cutoff of 600 eV, mostly the GW potentials, a correction for Pulay stress, and 16 k-points, moved a quarter of a step off Γ. The learned potential PET-MAD relaxed all 7 distinct arrangements of the added and missing atoms. It then searched for distortions from 188 shaken starts, and PBEsol relaxed its lowest minimum. The arrangements had two searches, of which the second and longer favoured symmetric ones, and replaced the first only if PBEsol put it 3 meV per formula unit lower. Each functional relaxed the atoms and the lattice itself, and went on downhill wherever a vibration at Γ was unstable, alone or with a strain, whose stiffness was taken from the learned potential. So only distortions with this cell's period were tried. PBEsol then relaxed the cell again from the lowest minimum of at least eight more searches, each four times as long as the first and from another seed. None ended in another form of this phase that was clearly lower. Lower forms may remain. Force constants are by central differences: along all 90 directions in PBEsol, and along the soft and polar ones (5 in r²SCAN+rVV10 and 6 in the LDA) in the others, with PBEsol's between the rest. Optical permittivities and Born charges are by perturbation theory, which VASP doesn't have for meta-GGAs. So each permittivity that is labelled r²SCAN+rVV10 has that functional's structure and forces, but PBEsol's optical part and Born charges on that structure. For fields of 1 MV/cm, the atoms are relaxed at fixed strain under the field's forces on their zero-field Born charges, with the symmetry that the field leaves. Gaps are on a finer mesh through Γ. A hybrid's is for the r²SCAN+rVV10 structure, as PBEsol's gap there plus the hybrid's change from it on a coarse mesh. The dielectric-dependent hybrid is PBE0 with its share of exact exchange set to 1 over PBEsol's mean optical permittivity there.", "definitions": "Permittivities are relative and at fixed strain, for one domain with classical ions at 0 K, and have no part from moving walls, hopping defects or carriers. a, b and c are the conventional axes of the ideal rock-salt structure, as this cell deforms them. Where it shears them, values along a, b and c are along the three perpendicular directions that lie nearest to them. A mean is a third of the trace. A numerical range is for every force constant being 0.1 eV/Å² stiffer or softer, and a permittivity is given as over a value where a direction that carries a dipole is too flat to resolve. The permittivity between two fields is the change in electric displacement over the change in field, each applied to the relaxed cell. An axis's soft mode is the lowest transverse vibration that gives at least a tenth of the ions' permittivity along it, or else the one that gives most. Where several give about a tenth, a slight change in the forces can change which that is. A negative frequency is an imaginary one. A polar distortion is one that allows a polarisation which the ions on their ideal sites wouldn't, and may be only a dopant's off-centring. Shifts are from the nearest ideal sites, less the anions' mean shift. Their polarisation has no part from the electrons, and includes that of the atoms that move around a dopant or vacancy, which isn't ferroelectricity. Space groups hold within 0.012 Å, and coordinations are Hoppe's effective ones. A cell's framework is the bonds of the cations on Mg's sites, up to 1.3 times each one's mean length. The cell counts as its phase while it keeps most of the ideal framework's bonds, gains few others, and keeps roughly its shape, so it may be tilted, distorted, or rebuilt around a dopant.", "known_errors": ["Against measurements, where the first method is judged by marks that were set beforehand. In these checks alone, a cell with any polar distortion counts as having a 1/ε of 0, since none of the measured crystals is ferroelectric.", "1/ε of rock-salt oxides at room temperature, in r²SCAN+rVV10, PBEsol and the LDA: 4 values are off by a mean 20%, 32% and 29%, or with signs −18%, −32% and −27% (mark 20%). That passes.", "1/ε between undoped oxides or their axes, in r²SCAN+rVV10, PBEsol and the LDA: 20 changes are off by 23%, 24% and 26% of their mean size (mark 50%); the sign is right in 20, 20 and 20 of 20 (mark 80%). That passes. Scored again afterwards, with each polar cell's own permittivity: 20 changes are off by 24%, 26% and 26% of their mean size; the sign is right in 20, 19 and 20 of 20.", "1/ε with doping or alloying, in rutile, perovskites and MgO, where Al in rutile has only a sign, in r²SCAN+rVV10, PBEsol and the LDA: 7 changes are off by 132%, 122% and 136% of their mean size (mark 50%); the sign is right in 8, 5 and 7 of 10 (mark 80%). That misses. Scored again afterwards, with each polar cell's own permittivity: 7 changes are off by 62%, 72% and 63% of their mean size; the sign is right in 8, 6 and 7 of 10.", "The permittivity in a field has no check against measurements for such oxides.", "Undoped oxides' soft modes at room temperature, in r²SCAN+rVV10, PBEsol and the LDA: 11 values are off by a mean 17%, 27% and 15%, or with signs −14%, −27% and −9% (mark 15%). That misses.", "Undoped oxides' lattice constants at room temperature, in r²SCAN+rVV10, PBEsol and the LDA: 12 values are off by a mean 0.2%, 0.3% and 1.2%, or with signs −0.2%, −0.3% and −1.2% (mark 0.5%). That passes.", "Undoped oxides' optical permittivity, which for the first method is PBEsol's on its structure, in r²SCAN+rVV10, PBEsol and the LDA: 7 values are off by a mean 15%, 16% and 15%, or with signs 15%, 16% and 15% (mark 10%). That misses.", "Undoped oxides' gaps, mostly optical ones, in HSE06, the dielectric-dependent hybrid, r²SCAN+rVV10, PBEsol and the LDA: 18 values are off by a mean 8%, 6%, 29%, 42% and 40%, or with signs −2.6%, 3.0%, −29%, −42% and −40% (mark 10%); 11 changes are off by 38%, 20%, 38%, 48% and 43% of their mean size (mark 50%); the sign is right in 10, 11, 10, 9 and 10 of 11 (mark 80%). That passes.", "Measured films of about Mg₁₃Be₃O₁₆ have a permittivity of 18 (Lee and others), nearly twice MgO's, which this method misses: r²SCAN+rVV10 gives about 9.6, against MgO's 9.5.", "A finer k-mesh moved a soft mode's force constant by up to 0.1 eV/Å² in rutile, anatase and SrTiO₃, which is about 3% of a permittivity of 100, and 30% of one of 1,000. Equivalent axes can differ by as much. Four cases were repeated whole on finer meshes, which moved their gaps by under 1%.", "In the first 63 repeats in Quantum ESPRESSO, with other potentials, PBEsol's 1/ε differed by a median 3%. Soft crystals differed more: KTaO₃'s permittivity was about 330 here and 2,500 there, and BaO's 109 and 75.", "A doped cell is one arrangement, and not an average over them. So the arrangement, and the cell's shape, can decide the sign of a change, and of a trend with the share.", "The learned potential slightly favours polar forms. Of the first 135 cells that were searched again from another seed, two ended lower, by 1 and 4 meV per formula unit. "], "static_permittivity_along_a_b_c": {"r²SCAN+rVV10": [8.38, 8.38, 11.3], "PBEsol": [8.93, 8.93, 12.3], "LDA": [8.35, 8.35, 11.2]}, "mean_static_permittivity": {"r²SCAN+rVV10": 9.35, "PBEsol": 10.0, "LDA": 9.29}, "principal_static_permittivities": {"r²SCAN+rVV10": [8.14, 8.62, 11.3], "PBEsol": [8.68, 9.17, 12.3], "LDA": [8.13, 8.57, 11.2]}, "optical_permittivity_along_a_b_c": {"PBEsol on the r²SCAN+rVV10 structure": [3.07, 3.07, 3.09], "PBEsol": [3.08, 3.08, 3.11], "LDA": [3.04, 3.04, 3.06]}, "along c (the most polarisable axis in PBEsol)": {"static_permittivity's_numerical_range": {"r²SCAN+rVV10": [11.1, 11.5], "PBEsol": [12.1, 12.5], "LDA": [11.0, 11.4]}, "permittivity_between_fields_of_±1_MV_per_cm": {"r²SCAN+rVV10": 11.3, "PBEsol": 12.3, "LDA": 11.2}, "polarisation_gained_in_each_field_uC_per_cm2": {"r²SCAN+rVV10": [0.91, 0.9], "PBEsol": [1.01, 1.0], "LDA": [0.9, 0.9]}, "energy_stored_in_each_field_J_per_cm3": {"r²SCAN+rVV10": [0.45, 0.45], "PBEsol": [0.51, 0.5], "LDA": [0.45, 0.45]}}, "soft_mode_along_a_b_c_per_cm": {"r²SCAN+rVV10": [468, 468, 199], "PBEsol": [447, 447, 184], "LDA": [468, 468, 200]}, "its_share_of_the_ions'_permittivity": {"r²SCAN+rVV10": [0.11, 0.11, 0.42], "PBEsol": [0.13, 0.13, 0.43], "LDA": [0.1, 0.1, 0.4]}, "the_cell's_lowest_and_highest_optical_vibration_per_cm": {"PBEsol": [172, 1253]}, "gap_eV": {"r²SCAN+rVV10": 5.12, "PBEsol": 4.17, "LDA": 4.46, "HSE06": 6.15, "dielectric-dependent hybrid": 7.66}, "dielectric-dependent_hybrid's_share_of_exact_exchange": 0.325, "space_group": {"r²SCAN+rVV10": "Fmm2, with a polar distortion", "PBEsol": "Fmm2, with a polar distortion", "LDA": "Fmm2, with a polar distortion"}, "a_b_c_A": {"r²SCAN+rVV10": [4.115, 4.115, 4.324], "PBEsol": [4.138, 4.138, 4.356], "LDA": [4.09, 4.09, 4.295]}, "angles_deg": {"r²SCAN+rVV10": [90.0, 90.0, 88.3], "PBEsol": [90.0, 90.0, 88.2], "LDA": [90.0, 90.0, 88.3]}, "volume_per_formula_unit_A3": {"r²SCAN+rVV10": 18.3, "PBEsol": 18.64, "LDA": 17.96}, "mean_polar_shift_of_Mg_along_a_b_c_A": {"r²SCAN+rVV10": [0.0, 0.0, -0.111], "PBEsol": [0.0, 0.0, -0.117], "LDA": [0.0, 0.0, -0.112]}, "polarisation_of_the_ions'_shifts_by_formal_charges_uC_per_cm2": {"r²SCAN+rVV10": 32.2, "PBEsol": 32.5, "LDA": 32.8}, "what_explains_them_in_r²SCAN+rVV10": {"by_element": {"Mg": {"mean_bond_A": 2.073, "shortest_bond_A": 1.962, "coordination": 5.5, "largest_shift_A": 0.3, "mean_PBEsol_born_charge_along_a_b_c_e": [1.97, 1.97, 1.99]}, "B": {"mean_bond_A": 1.396, "shortest_bond_A": 1.382, "coordination": 3.0, "largest_shift_A": 1.08, "mean_PBEsol_born_charge_along_a_b_c_e": [2.19, 2.19, 2.02]}, "O": {"largest_shift_A": 0.49, "mean_PBEsol_born_charge_along_a_b_c_e": [-1.88, -1.88, -1.87]}}, "framework's_bonds": {"ideal": 90, "lost": 6, "new": 0}, "valence_edge": {"over_the_mean_potential_at_the_oxygen_cores_eV": 121.8, "elements'_shares": {"O": 0.97}}, "conduction_edge": {"over_the_mean_potential_at_the_oxygen_cores_eV": 126.92, "elements'_shares": {"O": 0.53, "Mg": 0.4, "B": 0.07}}}, "changes": {"from": "rock-salt MgO, stress-free", "1000 over the mean static permittivity": {"r²SCAN+rVV10": 1.3, "PBEsol": 0.4, "LDA": 1.3, "methods_agree_on_the_sign": "too close to tell"}, "the permittivity between fields of ±1 MV/cm along the most polarisable axis": {"r²SCAN+rVV10": 1.83, "PBEsol": 2.2, "LDA": 1.8, "methods_agree_on_the_sign": "yes"}, "the gap, in eV": {"r²SCAN+rVV10": -0.63, "PBEsol": -0.48, "LDA": -0.58, "HSE06": -0.51, "dielectric-dependent hybrid": -0.45, "methods_agree_on_the_sign": "yes"}}, "r²SCAN+rVV10_structure": {"cell_A": [[4.177, 4.177, 4.324], [4.177, 4.177, -4.324], [-4.053, 4.053, -4.324]], "fractional_positions": {"Mg": "0.2316 0.0184 0.7168; 0.0194 0.9818 0.0049; 0.2682 0.2306 0.0049; 0.9969 0.7531 0.7500; 0.9738 0.5198 0.5051; 0.4969 0.2531 0.7500; 0.2644 0.7367 0.4951; 0.5133 0.9856 0.4951; 0.7302 0.2762 0.5051; 0.7648 0.4852 0.7832; 0.4983 0.7517 0.2500; 0.4751 0.5314 0.9949; 0.7186 0.7749 0.9949", "B": "0.1205 0.4676 0.2500; 0.7824 0.1295 0.2500", "O": "0.9810 0.9974 0.4637; 0.0001 0.2499 0.7505; 0.0390 0.4827 0.0363; 0.4763 0.0122 0.9675; 0.2710 0.9790 0.2500; 0.5203 0.4911 0.5325; 0.0382 0.6715 0.2500; 0.2478 0.5022 0.7500; 0.2526 0.2690 0.4637; 0.5785 0.2118 0.2500; 0.7478 0.0022 0.7500; 0.4996 0.7504 0.7495; 0.2378 0.7737 0.9675; 0.7296 0.5204 0.2500; 0.7673 0.2110 0.0363; 0.7589 0.7297 0.5325"}}, "run_times": ["a search with the learned potential PET-MAD (31 atoms): 113 s on 16 vCPUs (AMD EPYC).", "a search with the learned potential PET-MAD, 9 runs (31 atoms): 126 to 254 s each on 32 vCPUs (AMD EPYC, Intel Xeon).", "PBEsol relaxation in VASP, 4 runs (31 atoms): 83 to 106 s each on 32 vCPUs (AMD EPYC).", "PBEsol forces on displaced atoms in VASP, 4 runs (31 atoms): 359 to 424 s each on 32 vCPUs (AMD EPYC, Intel Xeon).", "r²SCAN+rVV10 relaxation in VASP (31 atoms): 564 s on 32 vCPUs (Intel Xeon).", "PBEsol permittivity and Born charges by perturbation theory in VASP, 2 runs (31 atoms): 264 to 343 s each on 32 vCPUs (AMD EPYC).", "r²SCAN+rVV10 forces on displaced atoms in VASP, 2 runs (31 atoms): 311 to 569 s each on 32 vCPUs (AMD EPYC).", "r²SCAN+rVV10 relaxation under constant forces in VASP, 2 runs (31 atoms): 377 to 403 s each on 32 vCPUs (AMD EPYC).", "PBEsol relaxation under constant forces in VASP, 2 runs (31 atoms): 111 to 181 s each on 32 vCPUs (AMD EPYC, Intel Xeon).", "LDA relaxation in VASP (31 atoms): 117 s on 32 vCPUs (AMD EPYC).", "LDA forces on displaced atoms in VASP, 2 runs (31 atoms): 79 to 252 s each on 32 vCPUs (AMD EPYC).", "LDA permittivity and Born charges by perturbation theory in VASP (31 atoms): 205 s on 32 vCPUs (Intel Xeon).", "LDA relaxation under constant forces in VASP, 2 runs (31 atoms): 59 to 73 s each on 32 vCPUs (AMD EPYC, Intel Xeon).", "r²SCAN+rVV10 levels on a fine mesh in VASP (31 atoms): 148 s on 32 vCPUs (AMD EPYC).", "PBEsol levels on a fine mesh in VASP, 2 runs (31 atoms): 67 to 121 s each on 32 vCPUs (AMD EPYC).", "LDA levels on a fine mesh in VASP (31 atoms): 79 s on 32 vCPUs (AMD EPYC).", "HSE06 single point in VASP (31 atoms): 486 s on 32 vCPUs (AMD EPYC).", "dielectric-dependent hybrid single point in VASP (31 atoms): 466 s on 32 vCPUs (AMD EPYC)."]}